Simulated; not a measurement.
{"property": "adsorption energy", "adsorbate": "Hf(NEt2)4", "adsorbate_name": "tetrakis(diethylamido)hafnium", "adsorbate_formula": "C16H40HfN4", "surface": "Ru(0001), with a full layer of H in fcc hollows", "series": ["Adsorption of compounds of Hf on Ru(0001), with a full layer of H in fcc hollows, changing the ligands", "Adsorption of Hf(NEt2)4 on Ru(0001), changing how the surface is ended"], "definition": "The energy of the slab with one adsorbate, less those of the relaxed clean slab and the free adsorbate, so that a negative one means binding. It has no zero-point, thermal or spin–orbit term.", "method": "Plane-wave PAW DFT, with a dipole correction and Gaussian smearing of 0.2 eV, extrapolated to none. r²SCAN+rVV10 relaxed the slabs at a cutoff of 570 eV with a shifted 2×2 mesh, and their energies are single points with a shifted 3×3 mesh. rev-vdW-DF2 and vdW-DF2 each relaxed the lowest structure and its references again, with no search of its own (so a looser form may be lower in it) and with the slab scaled to its own lattice, at 510 eV (570 for vdW-DF2). The free adsorbate is in a box, at Γ with 0.01 eV of smearing, relaxed from a conformer that the learned potential OrbMol chose. The DFT code's cutoffs are the middle of a smooth edge, and its single points have its search for lower electronic states. The slab's runs have no spin.", "slab": "The slab was cut from the bulk crystal, with 4 atomic layers. The lowest 2 are held at the bulk's places. Its pattern was then repeated in a wider cell. Its cell has 100 Ru and 25 H, and one adsorbate on one side, which is 0.63 per nm².", "search": "The learned potential PET-MAD with D3 and another learned potential proposed poses from 240 starts and 48 further moves. DFT took a few steps in 10 trials, and went on to relax 4. The search was for the whole molecule, and didn't look for its reactions, whose products may lie much lower. Starts were put in contact, so a barrier may lie between the gas and a structure here.", "known_errors": "This sort of face wasn't checked against measurements. On others r²SCAN+rVV10 mostly bound small adsorbates too strongly, with mean errors of 23% for atoms, radicals and CO on bare metals, 31% for other molecules there and 41% on bare conducting compounds. Against the RPA on its own structures, on Cu, Ru, Mo and TiN, r²SCAN+rVV10 bound molecules more strongly by 0.42 eV on average (44%, in 38 cases), and atoms and radicals by 0.45 eV (12%, in 17). rev-vdW-DF2 did so by 21% and 13%. In 70 random cases, two searches that were at least as thorough as this one differed by over 0.05 eV in five (by up to 1.2 eV, or about 50%), and in a sixth only one of them found a minimum with the molecule whole. So a lower structure is missed in a few per cent or more. In 25 cases, 1.3 to 2 times the area moved the energy by 0.02 eV on average (1%), and 0.19 at most. On ten metallic faces two more held layers moved CO's and O's energies by 0.06 eV on average (2%), and by 0.13 at most.", "adsorption_energy_eV": {"r²SCAN+rVV10": -1.33, "rev-vdW-DF2": -1.1, "vdW-DF2": -1.04}, "agreement": "The 3 functionals agree on the sign. They span 0.29 eV, or 22% of r²SCAN+rVV10's value.", "lower_product_from_another_start": {"about": "So in r²SCAN+rVV10 the whole adsorbate is at best metastable. The barrier to this wasn't calculated and may be high, and other products may lie lower.", "binding": "It has become C16H41HfN4 (with H from the slab, with no bond to the surface). Within the slab 3 Ru–H bonds opened.", "energy_from_the_same_zero_eV": {"r²SCAN+rVV10": -1.67, "rev-vdW-DF2": -1.41, "vdW-DF2": -1.45}}, "log10_of_the_desorption_rate_per_s": {"about": "Only an estimate, which takes the binding energy for the barrier. Its prefactor of 1e16 per second is assumed, and could be off by two or three powers of ten. Each 0.1 eV of error in the energy is about another, and r²SCAN+rVV10 mostly binds too strongly, so the true rate is probably higher, and may lie outside the range. A reaction may come first.", "150 °C": {"r²SCAN+rVV10": 0, "range_over_the_functionals": [0, 4]}, "300 °C": {"r²SCAN+rVV10": 4, "range_over_the_functionals": [4, 7]}}, "in_r²SCAN+rVV10": {"geometry": {"about": "A bond here is a distance within 0.4 Å of the sum of two covalent radii, or 0.3 Å with H.", "binding": "No atom of it is within bonding distance of the surface, and it has no ordinary hydrogen bond.", "pair_that_comes_nearest_to_a_bond_ang": {"adsorbate H to surface Ru": 2.72}, "height_of_its_lowest_C_over_the_outermost_Ru_ang": 3.6, "its_most_changed_bonds_free_and_adsorbed_ang": {"Hf–N": [[2.036, 2.049], [2.051, 2.06], [2.04, 2.046], [2.041, 2.044]], "C–H": [[1.094, 1.105], [1.101, 1.093], [1.107, 1.1], [1.103, 1.096]]}, "largest_move_in_the_slab_but_for_H_ang": {"Ru": 0.01}, "shortest_distance_to_its_periodic_images_ang": 4.51}, "parts_of_the_energy_eV": {"straining_the_slab": 0.01, "straining_the_adsorbate": 0.23, "between_its_periodic_images_without_the_slab": -0.03, "joining_the_two_in_those_shapes": -1.54}, "rVV10's_term_within_the_whole_eV": -1.19, "bader_charges_e": {"net_on_the_adsorbate's_atoms": 0.15}, "dipole_of_the_free_adsorbate_debye": 0.57, "work_function_clean_and_covered_eV": [5.08, 4.37], "d_band_centre_of_the_clean_site_from_the_fermi_level_eV": {"Ru": -1.81}, "structure": {"about": "In Å, from the slab's nearest atom, with z along the outward normal.", "cell_ang": [[13.485, 0.0, 0.0], [-6.743, 11.678, 0.0], [0.0, 0.0, 31.0]], "adsorbate": ["Hf -1.72 1.96 3.64", "C -2.18 6.13 3.51", "C -1.84 4.92 2.66", "N -1.08 3.87 3.32", "C 0.18 4.31 3.91", "C 1.17 4.93 2.93", "H -2.72 5.84 4.42", "H -1.29 6.68 3.81", "H -2.82 6.81 2.94", "H -2.77 4.46 2.28", "H -1.31 5.27 1.75", "H 0.00 5.02 4.73", "H 0.65 3.44 4.39", "H 1.40 4.23 2.11", "H 0.77 5.84 2.48", "H 2.10 5.19 3.43", "C -0.63 3.20 7.56", "C -1.76 2.91 6.58", "N -1.49 1.81 5.67", "C -1.21 0.54 6.31", "C -2.37 -0.03 7.13", "H -0.85 4.11 8.12", "H 0.31 3.35 7.03", "H -0.49 2.40 8.28", "H -2.69 2.74 7.15", "H -1.94 3.81 5.98", "H -0.32 0.62 6.96", "H -0.93 -0.19 5.54", "H -3.26 -0.11 6.50", "H -2.62 0.61 7.98", "H -2.13 -1.02 7.51", "C -5.42 3.72 3.26", "C -4.44 2.86 4.05", "N -3.73 1.86 3.26", "C -4.59 0.92 2.58", "C -5.42 0.02 3.49", "H -4.95 4.15 2.38", "H -6.28 3.13 2.91", "H -5.81 4.53 3.88", "H -4.96 2.40 4.90", "H -3.69 3.54 4.51", "H -3.97 0.30 1.93", "H -5.28 1.46 1.91", "H -6.13 0.59 4.09", "H -5.99 -0.69 2.89", "H -4.78 -0.55 4.17", "C -1.93 -1.41 3.03", "C -0.50 -0.91 2.93", "N -0.41 0.54 2.92", "C 0.94 1.01 2.65", "C 1.97 0.69 3.73", "H -2.44 -0.99 3.91", "H -1.96 -2.49 3.12", "H -2.50 -1.13 2.14", "H 0.09 -1.33 3.76", "H -0.04 -1.31 2.01", "H 0.91 2.10 2.49", "H 1.29 0.59 1.69", "H 2.14 -0.38 3.83", "H 1.64 1.07 4.71", "H 2.92 1.16 3.49"], "nearest_atoms_of_the_slab": ["H 0.00 0.00 0.00", "H 0.03 4.66 0.00", "H 2.75 -0.01 0.01", "H -2.70 4.66 -0.01", "H -2.66 0.00 0.01", "H -5.39 -0.02 -0.01", "H -4.02 2.35 0.01", "H 1.37 2.36 0.01", "H -5.37 4.68 0.01", "H -1.32 7.03 0.02", "H 2.73 4.67 0.01", "H -6.72 2.34 0.02", "H -1.33 -2.34 0.02", "H 1.38 -2.33 0.02", "Ru 1.38 0.78 -1.02", "Ru -1.32 5.46 -1.02", "H 1.37 7.01 0.02", "H -4.03 -2.33 0.02", "Ru -4.02 0.78 -1.03", "Ru 0.02 -1.56 -1.01", "H -4.02 7.00 0.02", "Ru -2.67 -1.56 -1.01", "H -1.32 2.35 0.04", "Ru -6.72 0.78 -1.02", "Ru 1.38 5.45 -1.02", "Ru -5.37 3.12 -1.02", "H -6.71 -2.33 0.02", "Ru -2.67 3.11 -1.01"]}}, "as_the_other_functionals_relaxed_it": {"rev-vdW-DF2": {"lattice_longer_by_percent": 0.5, "distance_from_its_H_to_Ru_ang": 2.79}, "vdW-DF2": {"lattice_longer_by_percent": 3.6, "distance_from_its_H_to_Ru_ang": 2.97}}, "orbital_levels_from_the_vacuum_eV": {"about": "An empty level within 1.2 eV of the vacuum is left out.", "r²SCAN+rVV10": {"free_adsorbate": {"highest_filled": -4.54}}}, "runs_below": "They are those on the slab with its adsorbate, and any that ran out of memory. The references' had like inputs, and are left out with their warnings. The first steps were stopped after six on purpose, which the DFT code can call a failure.", "run_times": ["relaxations with a learned potential, and not DFT (186 atoms): 64 s on one shared H100.", "search for poses with the learned potential PET-MAD-S 1.6.0 and D3 (186 atoms): 2,941 s on 16 vCPUs (AMD EPYC).", "run in the DFT code that needed more memory, 11 runs: 37 to 458 s each on 8 vCPUs (AMD EPYC, Intel Xeon).", "r²SCAN+rVV10 first steps from several poses in the DFT code, 3 runs (186 atoms): 837 to 3,754 s each on 16 vCPUs (AMD EPYC, Intel Xeon).", "r²SCAN+rVV10 relaxation, 4 runs (186 atoms): 567 to 1,211 s each on 16 vCPUs (AMD EPYC, Intel Xeon).", "r²SCAN+rVV10 single point, 4 runs (186 atoms): 419 to 1,318 s each on 32 vCPUs (Intel Xeon).", "rev-vdW-DF2 relaxation, 2 runs (186 atoms): 551 to 826 s each on 16 vCPUs (AMD EPYC, Intel Xeon).", "rev-vdW-DF2 single point, 2 runs (186 atoms): 106 to 110 s each on 32 vCPUs (AMD EPYC, Intel Xeon).", "vdW-DF2 relaxation, 2 runs (186 atoms): 1,028 to 3,879 s each on 16 vCPUs (Intel Xeon).", "vdW-DF2 single point, 2 runs (186 atoms): 341 to 499 s each on 32 vCPUs (Intel Xeon)."]}